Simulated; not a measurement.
{"formula": "KTlCoCl4", "space_group": "P2_1/m", "property": "magnetic ground state among collinear orders", "method": {"name": "r²SCAN+U+rVV10 (U = 2.3 eV on Co)", "program": "dft", "known_error": "On oxides and halides with a U in our tests, it told rightly whether a magnet has a net moment or is an antiferromagnet in 158 of 184, missed measured ordered moments by 0.3 μB on average, and gave an order to 10 of 11 that really have none. Its competing phases and elements may have used any of our builds. Put on one zero, their energies agreed within 0.13 meV per atom in nine of ten, but about one magnetic run in fifty ended in another state."}, "notes": ["The moments are spins alone, and a site's is that within a sphere whose radius is about 0.4 of its atom's shortest bond.", "A label such as Cl1 counts that element's sites, in the structure's order.", "The values with spin–orbit coupling rest on a further run, with no atom moved and the spins started along c. All the others leave it out.", "In our tests on five chlorides and bromides, the gap in r²SCAN with a U was up to 1.5 eV too narrow."], "caution": "Some of these results are doubtful; see the notes after them.", "structure": {"cell": {"a": 6.647, "b": 6.922, "c": 8.994, "beta": 110.65}, "sites": [["K", "2e", 0.1918, 0.25, 0.4139], ["Tl", "2e", 0.3188, 0.25, 0.969], ["Co", "2e", 0.7115, 0.25, 0.7827], ["Cl", "2e", 0.8835, 0.25, 0.0527], ["Cl", "2e", 0.9376, 0.25, 0.6447], ["Cl", "4f", 0.5133, 0.494, 0.2877]], "relaxed_in": "r²SCAN+U+rVV10 (U = 2.3 eV on Co)", "starting_structure": "a calculated one from the Alexandria database"}, "values": {"magnetic_order": "antiferromagnetic", "kind_of_order_is_decided_in_this_method": true, "net_moment_μB_per_formula_unit": 0.0, "site_moments_μB": {"Co": [2.57, -2.57], "Cl1": [0.04, -0.04], "Cl2": [0.04, -0.04], "Cl3": [0.05, -0.05]}, "with_spin_orbit": {"sizes_of_spin_moments_μB": {"Co": 2.56}}, "without_it_on_the_same_k_points": {"sizes_of_spin_moments_μB": {"Co": 2.57}}, "list_of_orders": [{"order": "the ground state's order (spins opposed in half of the Co–Co pairs at 5.60 Å, half at 5.97 Å, half at 6.55 Å and all at 6.65 Å)", "energy_meV_per_magnetic_atom": -1.1}, {"order": "spins opposed in half of the Co–Co pairs at 5.60 Å, half at 5.97 Å, half at 6.55 Å and none at 6.65 Å", "energy_meV_per_magnetic_atom": -1.0}, {"order": "spins opposed in none of the Co–Co pairs at 5.60 Å, none at 5.97 Å, all at 6.55 Å and all at 6.65 Å", "energy_meV_per_magnetic_atom": -0.3}, {"order": "spins opposed in all of the Co–Co pairs at 5.60 Å, all at 5.97 Å, all at 6.55 Å and none at 6.65 Å", "energy_meV_per_magnetic_atom": -0.3}, {"order": "parallel spins", "energy_meV_per_magnetic_atom": 0}]}, "ground_state": {"method": "r²SCAN+U+rVV10", "program": "dft", "energy_above_hull_meV_per_atom": 16}, "notes_on_the_results": {"notes": ["By their coarse meshes of k-points, the list's energies can be several meV off.", "Spins are opposed in half of the Co–Co pairs at 5.60 Å and in half at 5.97 Å. The spins form alternating (110) layers, 4.6 Å apart.", "This is the lowest state found from 11 collinear starts. The list's distances and energies, per Co, are from rougher runs with fewer k-points, on the structure relaxed from parallel spins. With the full k-points, and relaxed only where that promised a gain, this state lies 1.1 meV per Co below parallel spins. Relaxing this order promised next to no gain, so its structure is the one to which the parallel start relaxed. The list leaves out further states, from −0.3 up.", "The electrons with a U may settle in several states, and this is the lowest that a search found in this cell."]}}